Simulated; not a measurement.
{"formula": "Sc3Al", "space_group": "Pm-3m", "property": "magnetic ordering temperature, exchange couplings and magnons", "method": {"name": "r²SCAN linear response, with a classical Monte Carlo", "program": "The DFT code and UppASD 6.0.2"}, "notes": ["The spins are turned slightly, with all the electrons free to relax, and the energy is mapped on E = −Σ J e·e over pairs of unit vectors, so a positive J favours parallel spins.", "The model leaves out anisotropy, which can hold a collinear order against a small gain.", "The Curie–Weiss temperature is much rougher than an ordering temperature, and can have the wrong sign where couplings compete.", "A coupling's neighbours are the number of such pairs that an atom of its first site has, on average.", "The remaining notes are on the crystal's structure and ground state.", "r²SCAN can give a metal moments that are too large, or that the real one lacks, and can choose the wrong order."], "caution": "Some of these results are doubtful; see the notes after them.", "structure": {"cell": {"a": 4.441}, "sites": [["Sc", "3c", 0, 0.5, 0.5], ["Al", "1a", 0, 0, 0]], "relaxed_in": "r²SCAN", "starting_structure": "a calculated one from the Open Quantum Materials Database"}, "values": {"curie_temperature_K": null, "mean_field_temperature_K": null, "curie_weiss_temperature_K": 337, "model_keeps_the_order": false, "magnon_bandwidth_meV": null, "mean_spins_with_what_they_induce_μB": {"Sc": 0.59}, "chief_couplings": [{"pair": "Sc–Sc", "distance_Å": 3.14, "neighbours": 8, "J_meV": 14.1}, {"pair": "Sc–Sc", "distance_Å": 4.44, "neighbours": 2, "J_meV": -12.1}, {"pair": "Sc–Sc", "distance_Å": 4.44, "neighbours": 4, "J_meV": 4.3}, {"pair": "Sc–Sc", "distance_Å": 5.44, "neighbours": 16, "J_meV": -1.4}, {"pair": "Sc–Sc", "distance_Å": 6.28, "neighbours": 8, "J_meV": -3.3}, {"pair": "Sc–Sc", "distance_Å": 6.28, "neighbours": 4, "J_meV": 1.2}, {"pair": "Sc–Sc", "distance_Å": 7.02, "neighbours": 16, "J_meV": 0.6}, {"pair": "Sc–Sc", "distance_Å": 8.31, "neighbours": 32, "J_meV": 0.7}, {"pair": "Sc–Sc", "distance_Å": 9.42, "neighbours": 8, "J_meV": 1.3}, {"pair": "Sc–Sc", "distance_Å": 9.42, "neighbours": 16, "J_meV": 0.0}]}, "ground_state": {"method": "r²SCAN", "program": "dft", "energy_above_hull_meV_per_atom": 35, "magnetic_order": "ferromagnetic", "kind_of_order_is_decided_in_this_method": false}, "notes_on_the_results": {"notes": ["In this calculation it is a metal.", "All of one atom's couplings add up to: Sc +87.1 meV. The model fades them out between 12 and 24 Å, and each sum is of the faded ones, though the chief couplings are given whole.", "Cooled in UppASD, the model ends in a spiral or canted state, 0.09 meV per spin below this order. That gain is 0.2% of the cooled state's energy. In that state the Sc–Sc pairs at 3.14 Å that are parallel in this order have a mean cosine of 0.00, and the Sc–Sc pairs at 6.28 Å that are parallel in this order have a mean cosine of −0.33.", "In a classical Monte Carlo (UppASD) the cooled state orders at 215 K, against 338 K in mean field. Since that state isn't the collinear order that was calculated, neither of its temperatures is given as a value. Couplings from small turns may not hold so far from the calculated order, so they suggest only that turning some spins would lower it. Moments this small change their size as they turn, which the model leaves out, so the temperatures may be wrong by a factor of two or more.", "The response is on a k-mesh of 1,331 points, with a smearing of 0.1 eV.", "A metal's distant couplings converge slowly. In our test on 142 metals of up to 16 atoms, by the force theorem, a k-mesh 1.5 times as fine, with the couplings faded out by 36 Å, changed the mean-field temperature by a median 1%. It changed those stiffnesses and magnon speeds that we would give as values by a median 3%, and one in ten by over 14%, and it reversed the order's stability against small turns in 9 of the metals.", "The remaining notes are on the crystal's structure and ground state.", "The crystal lies 35 meV per atom above another structure of this formula, one from the Materials Project in space group P6_3/mmc.", "The magnetic order is undecided, since the lowest states are too close to rank with confidence."]}, "run_times": {"this_property": ["r²SCAN single point (4 atoms, 256 k-points, spin-polarised, light settings): 5 s on 4 vCPUs (Intel Xeon).", "r²SCAN single point with exchange couplings (4 atoms, 11×11×11 k-mesh, spin-polarised): 15 min on 4 vCPUs (Intel Xeon).", "UppASD, classical Heisenberg Monte Carlo temperature scan with the model's ground state and spin waves (3 spins and 3,003 couplings per cell, supercells of some thousands of spins): 9.0 min on 4 vCPUs (AMD EPYC).", "Together these used 96 vCPU-minutes."]}}